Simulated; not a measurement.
{"formula": "AgGa2AsSe2", "space_group": "I-4m2", "property": "piezoelectric response", "method": {"name": "r²SCAN+rVV10, from the Berry phases and stresses of strained cells, the Born charges and the vibrations at Γ, at 0 K, with the response to a field in r²SCAN", "program": "dft", "known_error": "In our tests of r²SCAN on three crystals like wurtzite, d₃₃ was 2 to 20% from the measured one, and a soft crystal's coefficients, or those whose electrons' and atoms' parts largely cancel, can be much further off."}, "notes": ["The coefficients are the independent ones of one domain, in Voigt's notation, with x along a and y in the plane of a and b. e is for a held strain, and d for a free crystal.", "The remaining notes are on the crystal's structure and ground state.", "r²SCAN+rVV10 puts Cu's and Ag's filled d levels too high, so such a compound's gap is typically 0.6 to 1.1 eV too narrow, and can close."], "caution": "Some of these results are doubtful; see the notes after them.", "values": {"largest_longitudinal_e_C_per_m2": 0.11, "largest_longitudinal_d_pC_per_N": null, "largest_shear_d_pC_per_N": null, "size_of_hydrostatic_d_pC_per_N": 0.0, "largest_longitudinal_g_mV_m_per_N": null, "largest_thickness_coupling_k2_percent": 0.1, "largest_shear_thickness_coupling_k2_percent": 0.6, "largest_clamped_film_e31f_C_per_m2": 0.15, "largest_harvesting_figure_GPa": 0.2, "e_C_per_m2": {"e15": 0.12, "e31": 0.03}, "d_pC_per_N": null, "elastic_constants_GPa": {"C11": 110, "C12": 29.1, "C13": 52.6, "C33": 95.8, "C44": 22.6, "C66": 15.2}}, "structure": {"cell": {"a": 3.963, "c": 18.236}, "sites": [["Ag", "2a", 0, 0, 0], ["Ga", "4e", 0, 0, 0.3273], ["As", "2c", 0, 0.5, 0.25], ["Se", "4f", 0, 0.5, 0.5946]], "relaxed_in": "r²SCAN+rVV10", "starting_structure": "a calculated one, made by putting other elements into a structure from the Materials Project or the Crystallography Open Database and relaxing it with the learned potential PET-OMat"}, "ground_state": {"method": "r²SCAN+rVV10", "program": "dft", "energy_above_hull_meV_per_atom": 24, "magnetic_order": "none"}, "notes_on_the_results": {"notes": ["Strain coefficients, for a free crystal, as calculated but too unsure to count: d₁₅ = 5.5 and d₃₁ = 0.4 pC/N.", "The longitudinal e is largest in size along (x, y, z) = (0.82, 0.00, 0.58), at +0.11 C/m². Of that, −0.85 comes from the electrons with the atoms held, and +0.96 from the atoms' shifts.", "A plate's most nearly longitudinal thickness vibration has a coupling k² of up to 0.1%, with the plate's normal along (x, y, z) = (0.79, 0.00, 0.62). Along it, the static permittivity with the cell held is 11.9, and the stiffness against stretching is 102 GPa. A shear thickness vibration's k² is up to 0.6%, with the normal along a. Its motion is along (x, y, z) = (0.00, 0.00, 1.00), with an e of 0.12 C/m² in size and a stiffness at zero field of 22.6 GPa. The static permittivity along that normal is 12.7.", "In a film that its substrate holds in the plane, the transverse coefficient e₃₁,f, which is the charge on its faces for a stretch in the plane, is up to 0.15 C/m² in size, with the film's normal along (x, y, z) = (0.83, 0.00, 0.56). With that normal, e₃₁,f is −0.15 C/m² for a stretch along (x, y, z) = (−0.56, 0.00, 0.83), against −0.07 for one across that. Of the −0.15, +0.98 comes from the electrons with the atoms held, and −1.13 from the atoms' shifts. The harvesting figure e₃₁,f²/ε is up to 0.2 GPa, with the normal along (x, y, z) = (0.82, 0.00, 0.57), where the film's relative permittivity is 12.0.", "The strain coefficients d are too unsure to count one by one, since together they would change by more than a quarter with C₁₁, C₂₂, … C₆₆ each 1 GPa stiffer and the vibrations stiffer by their likely error. Most of that change comes from the vibrations, the lowest of which is at 33 cm⁻¹. So stiffened, the largest longitudinal d would be 1.7 pC/N, a plate's largest voltage coefficient g would be 15.9 mV m/N and the largest shear coefficient would be 4.0 pC/N. The crystal isn't polar, so an equal pressure on all sides gives no polarisation.", "Those oversensitive figures came out as follows: the largest longitudinal d 2.3 pC/N, a plate's largest g 21.4 mV m/N and the largest shear coefficient 5.5 pC/N.", "The electrons' and the atoms' parts largely cancel, so e and the figures that follow from it are rough."]}, "run_times": {"this_property": ["r²SCAN+rVV10 finite-difference Γ-point phonons with their ground state (6 atoms, 256 k-points): 39 s on 16 vCPUs (AMD EPYC).", "r²SCAN DFPT permittivity and Born charges with their ground state (6 atoms, 256 k-points, further k-points of its own for the field's response): 28 s on 16 vCPUs (AMD EPYC).", "r²SCAN+rVV10 single point with Berry-phase polarisation, 5 runs (6 atoms, 12×12×12 k-mesh): 43 s to 1.7 min each on 16 vCPUs (AMD EPYC), summing to 5.7 min.", "Together these used 1.8 vCPU-hours."]}}